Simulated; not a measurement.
{"formula": "CaLaAgTeSe2", "space_group": "Cmcm", "property": "relaxed structure and formation energy", "method": {"name": "r²SCAN+rVV10", "program": "dft"}, "notes": ["A learned potential took the relaxation's first steps, and DFT finished it. No distortion of lower symmetry was looked for, except any that an order of spins or orbitals brings, so the crystal may be unstable against one.", "The values with spin–orbit coupling rest on a further run, with no atom moved. All the others leave it out.", "The hull is built from a list of measured and predicted phases of these elements, in the same method. Most of those were relaxed by a learned potential and then loosely by DFT, which in a few left the potential's cell as it was.", "In our tests the cohesive energies of 22 transition metals missed by 0.4 eV per atom on average, and a compound carries its elements' errors in proportion.", "Our list of phases has no other structure of this formula, so none was compared.", "r²SCAN+rVV10 puts Cu's and Ag's filled d levels too high, so such a compound's gap is typically 0.6 to 1.1 eV too narrow, and can close."], "structure": {"cell": {"a": 4.207, "b": 14.008, "c": 11.598}, "sites": [["Ag", "4c", 0, 0.4822, 0.25], ["Ca", "4c", 0, 0.783, 0.25], ["La", "4a", 0, 0, 0], ["Te", "4c", 0, 0.1115, 0.25], ["Se", "8f", 0, 0.3603, 0.0781]], "relaxed_in": "r²SCAN+rVV10", "before_relaxation": {"source": "a calculated one from the Open Quantum Materials Database", "space_group": "Cmcm", "cell": {"a": 4.209, "b": 14.193, "c": 11.561}, "sites": [["Ag", "4c", 0, 0.4822, 0.25], ["Ca", "4c", 0, 0.7838, 0.25], ["La", "4a", 0, 0, 0], ["Te", "4c", 0, 0.1123, 0.25], ["Se", "8f", 0, 0.3607, 0.0766]]}}, "values": {"formation_energy_eV_per_atom": -1.603, "energy_above_hull_meV_per_atom": 122, "cohesive_energy_eV_per_atom": 4.52, "band_gap_eV": 1.45, "gap_is_direct": true, "least_direct_gap_eV": 1.45, "density_g_per_cm3": 5.56, "volume_Å3_per_atom": 28.48, "magnetic_order": "none", "formation_energy_with_spin_orbit_eV_per_atom": -1.6, "band_gap_with_spin_orbit_eV": 1.37, "least_direct_gap_with_spin_orbit_eV": 1.37, "dimensions_of_bonding": 3, "is_polar": false, "nearest_neighbours_Å": {"Ag–Se": 2.62, "Ag–Te": 2.78, "La–Se": 3.01, "Ca–Se": 3.09}, "neighbours": {"Ag": "2 Se at 2.62 Å, 2 Te at 2.78 Å, 2 Ca at 3.49 Å and 4 La at 3.59 Å [AgSe₂Te₂ tetrahedron, angles 99 to 115°]", "Ca": "4 Se at 3.09 Å and 2 Te at 3.19 Å [CaSe₄Te₂ trigonal prism]", "La": "4 Se at 3.01 Å, 2 Te at 3.29 Å and 4 Ag at 3.59 Å [LaSe₄Te₂ octahedron]", "Te": "2 Ag at 2.78 Å (99° apart), 2 Ca at 3.19 Å and 2 La at 3.29 Å", "Se": "1 Ag at 2.62 Å, 2 La at 3.01 Å and 2 Ca at 3.09 Å"}, "lowest_mixture_of_other_formulas": [{"formula": "LaAgTeSe", "space_group": "P2_1/c", "share_of_atoms": 0.667, "formation_energy_eV_per_atom": -1.418, "structure_is_by_analogy": true}, {"formula": "CaSe", "space_group": "Fm-3m", "share_of_atoms": 0.333, "formation_energy_eV_per_atom": -2.337, "structure_is_from": "the Materials Project"}], "energy_above_that_mixture_meV_per_atom": 122}, "notes_on_the_results": {"notes": ["Through its 2 Te and 2 Se, Ag shares edges with 3 Ca and 4 La, and corners with 2 Ag (Ag–Te–Ag 99°) and 2 Ca. Through its 2 Te and 4 Se, Ca shares faces with 2 Ca, edges with 3 Ag and 2 La, and corners with 2 Ag and 8 La. Through its 2 Te and 4 Se, La shares edges with 4 Ag, 2 Ca and 2 La, and corners with 8 Ca and 2 La (La–Te–La 123°).", "The formation energy is relative to fcc Ag, fcc Ca, double hcp La, trigonal Te and trigonal Se.", "No moments survive from a start with parallel spins.", "The band gap is direct, at a point near k = (0, 0.83, 0). Here k is in the reciprocal axes of the conventional cell."], "on_the_method": {"known_error": "On compounds with a large volume per atom in our tests, it missed measured formation enthalpies by 0.06 eV per atom and volumes by 1.7% on average. Its competing phases and elements may have used any of our builds. Put on one zero, their energies agreed within 0.13 meV per atom in nine of ten, but about one magnetic run in fifty ended in another state."}}, "run_times": {"relaxation_and_ground_state": ["The learned potential PET-MAD, first guess at the structure, which DFT may not use (12 atoms): 9 s on 4 vCPUs (Intel Xeon).", "r²SCAN+rVV10 single point, 3 runs (12 atoms): from 13 s (24 k-points) to 22 s (108 k-points) on 4 vCPUs (AMD EPYC), summing to 55 s.", "r²SCAN+rVV10 relaxation (12 atoms, 24 k-points, 6 steps): 27 s on 4 vCPUs (AMD EPYC).", "r²SCAN+rVV10 single point with band energies (12 atoms, 24 k-points, bands at 57 k-points): 12 s on 16 vCPUs (AMD EPYC).", "r²SCAN+rVV10 single point with band energies, 2 runs (12 atoms, 24 k-points): 16 s (bands at 12 k-points) and 19 s (bands at 8 k-points) on 4 vCPUs (AMD EPYC).", "r²SCAN+rVV10+SOC single point with band energies (12 atoms, 24 k-points, bands at 11 k-points): 18 s on 16 vCPUs (AMD EPYC).", "Together these used 16 vCPU-minutes."]}}